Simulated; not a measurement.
{"formula": "ZrFeAs2", "space_group": "P4/nmm", "property": "plasma frequency and Fermi velocity", "method": {"name": "r²SCAN", "program": "The DFT code and BoltzTraP2 26.3.1", "known_error": "In our tests on 28 metals, its plasma frequencies missed the measured ones by 13% in the median and were mostly too high, most of all in the magnets Fe and FeSn, at 1.7 and 2.6 times the measured."}, "notes": ["BoltzTraP2 interpolated the bands from 546 irreducible k-points. The sums over the Fermi surface are at 300 K, without spin–orbit coupling. The plasma frequency is Drude's, unscreened. All electrons are taken to have one mean free path λ, which isn't calculated. Correlations that make electrons heavier are left out.", "These are the figures of the magnetic order that is given, and can change much with that order.", "The remaining notes are on the crystal's structure and ground state.", "r²SCAN puts the magnetic metals Cr, Fe and Co too low in energy beside many of their compounds, so one that has been made can seem unstable, most of all where that element is among its competing phases.", "In square sheets of Fe in tetrahedra, r²SCAN gives moments that are too large, and often a gap. Real crystals with such sheets are mostly metals, with smaller moments or, as in FeSe and LiFeAs, no magnetic order.", "r²SCAN can give a metal moments that are too large, or that the real one lacks, and can choose the wrong order."], "values": {"plasma_frequency_eV": 3.91, "rms_fermi_velocity_1e5_m_per_s": 4.63, "resistivity_times_mean_free_path_1e-16_ohm_m2": 16.8, "lowest_plasma_frequency_eV": 1.5, "highest_plasma_frequency_eV": 4.67, "resistivity_times_mean_free_path_along_best_axis_1e-16_ohm_m2": 11.8, "resistivity_times_mean_free_path_along_worst_axis_1e-16_ohm_m2": 107}, "structure": {"origin_choice": 2, "cell": {"a": 3.743, "c": 9.641}, "sites": [["Zr", "2c", 0.25, 0.25, 0.2778], ["Fe", "2a", 0.75, 0.25, 0], ["As", "2b", 0.75, 0.25, 0.5], ["As", "2c", 0.25, 0.25, 0.824]], "relaxed_in": "r²SCAN", "starting_structure": "a calculated one from the Alexandria database"}, "ground_state": {"method": "r²SCAN", "program": "dft", "energy_above_hull_meV_per_atom": 35, "magnetic_order": "antiferromagnetic"}, "notes_on_the_results": {"notes": ["The plasma frequency is 4.67 eV in the ab plane and 1.50 along c, with a root mean square of 3.91. On their own k-mesh, these sums have 0.46 states per eV and atom at the Fermi level.", "The resistivity times λ is 11.8 × 10⁻¹⁶ Ω m² in the ab plane and 107 along c, with a harmonic mean of 16.8."]}, "run_times": {"this_property": ["r²SCAN single point with band energies, 7 runs (16 atoms, 392 k-points, spin-polarised): from 47 s (bands at 45 k-points) to 2.6 min (bands at 320 k-points) on 16 vCPUs (Intel Xeon), summing to 12 min.", "BoltzTraP2, band interpolation and Boltzmann transport, 4 runs (16 atoms, 20 bands): from 5 s (220 irreducible k-points) to 7 s (546 irreducible k-points) on 4 vCPUs (AMD EPYC), summing to 25 s.", "Together these used 3.1 vCPU-hours."]}}